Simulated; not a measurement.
{"property": "capture of carriers at a defect's level", "host": "crystalline InGaZnO₄, with Ga and Zn ordered in rows", "formula": "InGaZnO4", "space_group": "P2/m", "defect": "N on a site of O next to Sn on a site of Ga", "symbol": "N_O–Sn_Ga", "level": "(+1/0)", "lies_on": "site 3 of O's 4 kinds (2 Ga and 2 Zn at a mean 2.03 Å in the crystal)", "series": ["Capture at the levels of N_O–Sn_Ga in crystalline InGaZnO₄, with Ga and Zn ordered in rows", "Capture at the (+1/0) level of N_O in crystalline InGaZnO₄, with Ga and Zn ordered in rows, alone and with a neighbouring defect", "Capture at the (+1/0) level of Sn_Ga in crystalline InGaZnO₄, with Ga and Zn ordered in rows, alone and with a neighbouring defect"], "method": "Every value is calculated by DFT, and not measured, in our plane-wave PAW DFT code. Each is under its method's name: the screened hybrid HSE06; DD-r²SCAN, which is r²SCAN with a share of 1/ε∞ = 0.247 of unscreened exact exchange; the middle-range hybrid HISS; or plain r²SCAN, whose gap is too narrow. The cell has 168 sites, on r²SCAN's lattice, with one mean-value k-point and smooth cutoffs centred on 510 eV (HSE06 and HISS) and 540 eV (DD-r²SCAN and r²SCAN). Each charge's start came from a search of many sites, shapes and spins in r²SCAN and HSE06, on an earlier build. HSE06 relaxed those starts. To find two states that a downhill path joins, one charge's structure is then given the other charge and relaxed. Each method relaxed both states at those spins, and followed each along the line through the minima, with closed shells kept unpolarised. Lower electronic states were searched for at both minima's structures, and not at the other points. The points take a looser SCF tolerance than the default, which moved a test's energy by under 0.2 meV. Where the carrier leaves its orbital on the defect, the difference of the two curves is extended as a straight line. Levels have Kumagai and Oba's correction (Phys. Rev. B 89, 195205), and count from that method's own band edges. The ions beyond the cell are added, as a second vibration that a point charge displaces, to the relaxation energies, Huang–Rhys factors, light, barriers and cross-sections. Cross-sections follow Alkauskas, Yan and Van de Walle (Phys. Rev. B 90, 075202), on each method's anharmonic curves. All take HSE06's electron–phonon coupling with the bands within 26 meV of the edge, uncorrected for the cell's charge, and a point charge's Sommerfeld factor at HSE06's harmonic mean mass. That analysis is by our own code. There is no spin–orbit coupling, dispersion term, vibrational entropy or narrowing of the gap by vibrations.", "lab_check": {"result": "This kind missed most of the marks that were set before it was compared with measurements. Only its levels passed. The figures are HSE06's, mostly for Si, Ge and GaN, and no gate oxide or silicon nitride was checked.", "levels": "Passed in HSE06 and DD-r²SCAN, and missed in the other two. 55 of 57 were found, and missed by 0.13 eV on average (10% of the gap), and by up to 0.67. DD-r²SCAN's missed by 0.13, HISS's by 0.18 and r²SCAN's by 0.28. Differences within a host missed by 0.14 eV, which is 90% of their mean size, though those over 0.2 eV had the right sign in 93% of pairs. The only three in oxides (Ga₂O₃ and ZnO) were all about 0.4 eV too shallow (34 to 71% of their depth). HSE06's gaps of GaN and AlN are 8% too narrow, and the other hybrids' 5 to 16% too wide. Oxides' gaps may be further off.", "relaxation_energies": "Missed. 20 were too large by 0.17 eV on average (53% of the measured mean), as an offset and not a factor, and the other hybrids' were larger still. In GaN about 0.07 eV of that comes from how the measured ones are defined. Changes within a host were good to 28%, and those over 0.1 eV had the right sign in 96% of pairs. Ten phonon energies were 37% too low, largely as they leave out the ions beyond the cell.", "light": "Missed. All 16 energies were too low, by 0.45 eV on average (17%; DD-r²SCAN's missed by 12% and HISS's by 11%) and by up to 1.3 in ZnO, though changes over 0.2 eV within a host all had the right sign. Ten widths in GaN were within 11% on average, but their order was unreliable.", "cross_sections": "Missed badly. 30 of 44 got a value. The 16 that release under three times their relaxation energy were off by a median factor of 10, and by up to 10⁵. The other 14 were off by a median factor of about 6,000, and by up to 10¹⁰ or more, nearly all too low, as were all 7 at attractive centres.", "barriers": "Missed. The cross-sections' own had a value for only 11, which missed by 0.02 eV on average, or as much as their size. Of the 16 classical barriers on the curves, 8 were under 0.1 eV, and the rest were 0.12 to 2.3 eV. So a high barrier or a small cross-section here doesn't show that the real capture is slow."}, "known_error": "A random sample, of 69 levels of 25 defects, was repeated in HSE06 in a cell about twice as large, at one k-point. In gaps over 2 eV the levels moved by 0.3% of the gap on average, the relaxation energies by 1.5% of their mean and the barriers by 5% of theirs. In narrower gaps those were 1.3%, 7% and 27%, the last mostly in a few cases. Cross-sections typically moved under twofold, but at worst by over 10⁵ (in Ge). By the later, fuller set of those repeats, about one in nine distances between the minima, and one in seven Huang–Rhys factors, moved by 10% or more. Searching 26 crossings in all coordinates changed their barriers by about 20% of their mean, and lowered 5 by over 0.1 eV. In a small cell, VASP's HSE06 repeated 172 sums of the two relaxation energies to 0.3% of their mean in the wider gaps, and to 0.5% in the narrower. In one more it ended in another electronic state, and was 55% higher. A barrier that rests on an extended curve is rough. Searching 61 defects again, with three times the random moves, found a lower state at 7 of their 183 stable charges (4%).", "definitions": "Q is the mass-weighted distance along the straight line from the higher charge's minimum (x = 0) to the lower's (x = 1). A charge's relaxation energy is its energy at the other's structure above its own minimum. Its phonon energy is from the cell's curvature along Q about that minimum, and its Huang–Rhys factor counts the phonons in its relaxation. A barrier on the curves is the least classical energy at which the two states meet, with the carrier at its band's edge. Tunnelling or a crossing off the line can make a real activation energy far lower, and a repulsive centre's field adds to it. Marcus's is (released − λ)²/4λ, for the mean relaxation energy λ, where the two are within twofold. A capture is inverted if it releases more than the final charge's relaxation energy. Light's energies are vertical ones, between the level and that band's edge. They're given where they lie in the gap and both charges keep the carrier on the defect, and don't show that it glows. A width is at half height, for a Gaussian. It takes one vibration along the line for all those in the cell, and so is narrower than they would give wherever soft and stiff ones both take part. A cross-section is for direct capture by many phonons alone, into one final structure, and is the coefficient over √(3kT/m), with the density-of-states mass. It leaves out capture through excited or hydrogen-like states, other vibrations, Auger capture and light, so a real one can be far larger. The carrier is taken to be in its band, though many oxides trap holes by themselves. A host's atom between the sites, with an empty site beside it, has sometimes just swung aside by about 1 Å, with its bonds whole. A small v is a vacancy.", "notes_with_values_in_HSE06_unless_they_name_another_method": ["Some of these results are doubtful; see the notes after them."], "band_gap_eV": {"HSE06": 3.02, "DD-r²SCAN": 4.08, "HISS": 4.04, "r²SCAN": 1.79}, "level_above_valence_band_eV": {"HSE06": 1.36, "DD-r²SCAN": 2.06, "HISS": 1.99, "r²SCAN": 0.56}, "distance_between_the_minima_u½Å": {"HSE06": 3.33, "DD-r²SCAN": 3.52, "HISS": 3.64, "r²SCAN": 2.78}, "longest_move_of_an_atom_Å": {"HSE06": 0.23, "DD-r²SCAN": 0.25, "HISS": 0.25, "r²SCAN": 0.19}, "part_of_each_relaxation_energy_from_ions_beyond_the_cell_eV": 0.26, "states": [{"charge": 1, "net_spin_μB": 1, "structure_in_HSE06": "One N lies on a 4-fold site of O, with 1 Ga at 1.92 Å, 1 Zn at 1.98 Å and 1 Sn at 2.03 Å. One Sn lies on a 5-fold site of Ga, with 4 O at 1.96 to 2.14 Å and 1 N at 2.03 Å. Those two atoms are 2.03 Å apart.", "relaxation_energy_eV": {"HSE06": 0.96, "DD-r²SCAN": 1.11, "HISS": 1.21, "r²SCAN": 0.66}, "phonon_energy_meV": {"HSE06": 24, "DD-r²SCAN": 25, "HISS": 25, "r²SCAN": 23}, "Huang_Rhys_factor": {"HSE06": 32.0, "DD-r²SCAN": 38.0, "HISS": 41.0, "r²SCAN": 21.0}}, {"charge": 0, "net_spin_μB": 0, "structure_in_HSE06": "One N lies on a 4-fold site of O, with 1 Ga at 1.88 Å, 2 Zn at 1.95 to 2.10 Å and 1 Sn at 1.98 Å. One Sn lies on a 5-fold site of Ga, with 1 N at 1.98 Å and 4 O at 1.98 to 2.17 Å. Those two atoms are 1.98 Å apart.", "relaxation_energy_eV": {"HSE06": 1.15, "DD-r²SCAN": 1.24, "HISS": 1.3, "r²SCAN": 0.94}, "phonon_energy_meV": {"HSE06": 29, "DD-r²SCAN": 29, "HISS": 29, "r²SCAN": 29}, "Huang_Rhys_factor": {"HSE06": 34.0, "DD-r²SCAN": 38.0, "HISS": 40.0, "r²SCAN": 27.0}}], "electron_capture": {"reaction": "N_O–Sn_Ga(+1) + e⁻ → N_O–Sn_Ga(0)", "centre": "attractive", "energy_released_eV": {"HSE06": 1.66, "DD-r²SCAN": 2.02, "HISS": 2.05, "r²SCAN": 1.24}, "barrier_on_the_curves_eV": {"HSE06": 0.06, "r²SCAN": 0.02}, "Marcus's_barrier_eV": {"HSE06": 0.09, "DD-r²SCAN": 0.15, "HISS": 0.13, "r²SCAN": 0.06}, "emitted_light_eV": {"HSE06": 0.5, "DD-r²SCAN": 0.78, "HISS": 0.75, "r²SCAN": 0.3}, "its_width_at_0_K_eV": {"DD-r²SCAN": 0.47, "HISS": 0.48}, "absorbed_light_that_frees_the_carrier_eV": {"HSE06": 2.61, "DD-r²SCAN": 3.13, "HISS": 3.26}, "doubts_on_the_cross_section": "With the coupling at N_O–Sn_Ga(+1) instead, HSE06 gives 5.9e-17 cm². An attractive centre often captures much faster through its hydrogen-like states.", "direct_multiphonon_cross_section_at_300_K_cm²": {"HSE06": 4e-15, "DD-r²SCAN": 4.5e-16, "HISS": 6.7e-16, "r²SCAN": 8.4e-15}, "its_range_among_the_hybrids_in_decades": 0.9, "in_HSE06": {"coupling_eV_per_u½Å": 0.014, "coupling_taken_at": "N_O–Sn_Ga(0)", "Sommerfeld_factor_at_300_K": 6.9, "coefficient_at_300_K_cm³_per_s": 9.4e-08, "cross_section_cm²": {"150 K": 4.4e-15, "450 K": 3.9e-15}, "its_activation_energy_near_300_K_eV": 0.0}}, "hole_capture": {"reaction": "N_O–Sn_Ga(0) + h⁺ → N_O–Sn_Ga(+1)", "centre": "neutral", "energy_released_eV": {"HSE06": 1.36, "DD-r²SCAN": 2.06, "HISS": 1.99, "r²SCAN": 0.56}, "barrier_on_the_curves_eV": {"HSE06": 0.07, "r²SCAN": 0.01}, "Marcus's_barrier_eV": {"HSE06": 0.02, "DD-r²SCAN": 0.17, "HISS": 0.11, "r²SCAN": 0.02}, "emitted_light_eV": {"HSE06": 0.41, "DD-r²SCAN": 0.95, "HISS": 0.79}, "its_width_at_0_K_eV": {"DD-r²SCAN": 0.43, "HISS": 0.45}, "absorbed_light_that_frees_the_carrier_eV": {"HSE06": 2.52, "DD-r²SCAN": 3.3, "HISS": 3.29, "r²SCAN": 1.49}, "doubts_on_the_cross_section": "With the coupling at N_O–Sn_Ga(0) instead, HSE06 gives 2.8e-16 cm².", "direct_multiphonon_cross_section_at_300_K_cm²": {"HSE06": 4.7e-15, "DD-r²SCAN": 9.7e-18, "HISS": 1.8e-16, "r²SCAN": 1.8e-14}, "its_range_among_the_hybrids_in_decades": 2.7, "in_HSE06": {"coupling_eV_per_u½Å": 0.024, "coupling_taken_at": "N_O–Sn_Ga(+1)", "Sommerfeld_factor_at_300_K": 1.0, "coefficient_at_300_K_cm³_per_s": 3.9e-08, "cross_section_cm²": {"150 K": 4.6e-15, "450 K": 5.3e-15}, "its_activation_energy_near_300_K_eV": 0.01}}, "agreement_between_methods": {"the_level_lies": {"in the gap's lower half": "HSE06, HISS and r²SCAN", "in the gap's upper half": "DD-r²SCAN"}, "the_lower_barrier_on_the_curves_is": {"neither, within 0.05 eV or both too high": "HSE06 and r²SCAN", "the electron's": "DD-r²SCAN and HISS"}, "the_electron's_capture_is": {"inverted": "HSE06, DD-r²SCAN, HISS and r²SCAN"}, "the_hole's_capture_is": {"inverted": "HSE06, DD-r²SCAN and HISS", "not inverted": "r²SCAN"}, "range_of_λ_among_the_hybrids_as_percent_of_its_mean": 17}, "atoms_in_HSE06": {"orbital_that_takes_the_carrier": "By Löwdin's projections at x = 0.5 and one k-point, which can make like atoms differ, it has 66% on N1 (mostly p) and 6% on O5 (mostly p), and 1% on the half of the atoms that is furthest from the defect.", "bonds_and_near_distances_that_change_most_Å_from_+1_to_0": ["Zn2–N1 2.527 → 2.099", "Ga1–O5 2.220 → 2.370", "Zn2–O8 1.929 → 2.026", "Zn2–O4 2.038 → 2.123", "Zn2–O7 1.976 → 2.038", "Zn3–O4 2.053 → 1.991"], "columns": "atom | place at x = 0, in Å from the defect's middle | move to x = 1, in Å | moments at x = 0 and 1, in μB | Bader charges likewise", "nearest_atoms": ["N1 | -0.87 0.52 -0.07 | 0.00 -0.01 -0.23 | 0.73 0.00 | -1.18 -1.60", "Sn1 | 0.87 -0.52 0.07 | -0.06 0.03 -0.04 | 0.03 0.00 | 2.44 2.40", "Ga1 | -0.81 2.43 0.12 | -0.01 -0.09 -0.01 | 0.02 0.00 | 1.94 1.91", "O1 | 2.56 0.45 -0.21 | -0.01 -0.01 0.01 | 0.00 0.00 | -1.32 -1.32", "O2 | 0.91 -2.48 -0.13 | 0.00 0.01 0.00 | 0.00 0.00 | -1.32 -1.33", "Zn1 | -2.53 -0.55 0.16 | 0.06 0.04 0.00 | 0.02 0.00 | 1.32 1.30", "O3 | 0.86 -0.52 2.08 | 0.01 0.00 -0.01 | 0.01 0.00 | -1.33 -1.33", "O4 | 0.88 -0.48 -2.08 | 0.10 -0.06 -0.06 | 0.02 0.00 | -1.33 -1.35", "Zn2 | -0.86 0.43 -2.59 | -0.01 0.03 0.19 | 0.03 0.00 | 1.34 1.33", "O5 | -0.76 2.32 -2.10 | -0.01 0.12 -0.16 | 0.04 0.00 | -1.32 -1.35", "O6 | -0.79 2.34 2.05 | 0.00 0.00 0.00 | 0.03 0.00 | -1.33 -1.34", "O7 | -2.53 -0.57 -2.24 | -0.07 -0.04 -0.10 | 0.01 0.00 | -1.33 -1.35", "Zn3 | 0.83 -2.48 -2.54 | 0.01 -0.01 0.00 | 0.00 0.00 | 1.35 1.35", "O8 | -0.84 0.39 -4.52 | 0.01 -0.01 0.10 | 0.00 0.00 | -1.31 -1.30"]}, "curves_in_HSE06": {"columns": "x | Q in u½Å | the cell's energy in eV above its own minimum, of N_O–Sn_Ga(+1) | of N_O–Sn_Ga(0). Brackets mark a point that the curve leaves out, as one charge's electrons are changing their state there or before it, and a dash one that wasn't obtained.", "points": ["-1.73 | -5.75 | 2.606 | (5.460)", "-1.28 | -4.27 | 1.408 | 3.986", "-0.86 | -2.85 | 0.610 | 2.754", "-0.43 | -1.44 | 0.151 | 1.721", "0.00 | 0.00 | 0.000 | 0.891", "0.25 | 0.83 | 0.048 | 0.523", "0.50 | 1.66 | 0.185 | 0.244", "0.75 | 2.50 | 0.404 | 0.065", "1.00 | 3.33 | 0.697 | 0.000", "1.37 | 4.57 | 1.283 | 0.177", "1.67 | 5.56 | (1.955) | 0.649", "1.94 | 6.46 | (2.858) | 1.460", "2.18 | 7.27 | – | 2.675"]}, "host_crystal": {"primitive_cell_Å": ["6.6346 0.0248 0.0275", "-1.6479 2.8543 0.0000", "1.6985 0.9806 8.6074"], "supercell_matrix": [[-2, -3, 1], [0, 3, -1], [-1, -3, -1]], "nearest_image_Å": 13.2, "means_over_directions_in_r²SCAN": {"optical_permittivity": 4.05, "static_permittivity": 11.9, "mean_longitudinal_optical_phonon_meV": 70}, "masses_of_one_band_and_valley_in_HSE06": {"electron": {"density_of_states": 0.25, "harmonic_mean": 0.25}, "hole": {"density_of_states": 2.1, "harmonic_mean": 1.7}}}, "notes_on_the_results": {"notes_with_values_in_HSE06_unless_they_name_another_method": ["This N_O–Sn_Ga(0) lies 0.04 eV above the lowest that was found at that charge, which lies on site 1 of O's 4 kinds (2 Ga and 2 Zn at a mean 1.99 Å in the crystal). The level between the two charges' lowest states, which needs a change of site, is at 1.33 eV from the valence band's edge."]}, "run_times": ["HSE06 relaxation and search for lower electronic states in our DFT code, 3 runs (168 atoms): 26 to 31 s each on one H100.", "HSE06 in our DFT code: both charges' relaxations, the points of both curves, and the searches for lower electronic states (168 atoms): 244 s on one H100.", "HSE06 relaxation of the perfect supercell, and band edges in the primitive cell, in our DFT code (168 atoms): 20 s on one H200.", "HSE06 electron–phonon couplings with the band edges in our DFT code (168 atoms): 160 s on one H100.", "DD-r²SCAN in our DFT code: both charges' relaxations, the points of both curves, and the searches for lower electronic states (168 atoms): 270 s on one H100.", "DD-r²SCAN relaxation of the perfect supercell, and band edges in the primitive cell, in our DFT code (168 atoms): 27 s on one H200.", "HISS in our DFT code: both charges' relaxations, the points of both curves, and the searches for lower electronic states (168 atoms): 308 s on one H100.", "HISS relaxation of the perfect supercell, and band edges in the primitive cell, in our DFT code (168 atoms): 41 s on one H200.", "r²SCAN in our DFT code: both charges' relaxations, the points of both curves, and the searches for lower electronic states (168 atoms): 1,170 s on 32 vCPUs (AMD EPYC 9755).", "r²SCAN relaxation of the perfect supercell, and band edges in the primitive cell, in our DFT code (168 atoms): 18 s on 32 vCPUs (AMD EPYC)."]}